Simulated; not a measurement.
{"formula": "Ti3AlC2", "space_group": "P6_3/mmc", "property": "relaxed structure and ground state", "method": {"name": "vdW-DF2", "program": "VASP 6.6.1", "in_general": "The crystal is relaxed with density functional theory in VASP, a plane-wave PAW code, using vdW-DF2, a nonlocal van der Waals functional, with spin. DFT starts from a learned potential's guess (PET-MAD or PET-OMat) where that lies near the starting structure, and from the starting structure too where the guess goes far. A few collinear magnetic orders are tried wherever a moment survives, and the relaxation keeps the starting symmetry unless such an order lowers it. All this is at 0 K, for perfectly ordered crystals, without zero-point energy, spin–orbit coupling or a Hubbard U. VASP gives the energies, forces and stresses, and our own optimiser moves the atoms and the cell, with the stress corrected for the finite cutoff."}, "values": {"volume_Å3_per_atom": 13.32, "density_g_per_cm3": 4.04, "formation_energy_eV_per_atom": -0.721, "band_gap_eV": 0.0, "magnetic_order": "none"}, "structure": {"cell": {"a": 3.131, "c": 18.831}, "sites": [["Ti", "2a", 0, 0, 0], ["Ti", "4f", "1/3", "2/3", 0.1277], ["Al", "2b", 0, 0, 0.25], ["C", "4f", "1/3", "2/3", 0.5702]], "relaxed_in": "vdW-DF2", "starting_structure": "a calculated one from the Materials Project", "before_relaxation": {"space_group": "P6_3/mmc", "cell": {"a": 3.072, "c": 18.624}, "sites": [["Ti", "2a", 0, 0, 0], ["Ti", "4f", "1/3", "2/3", 0.1274], ["Al", "2b", 0, 0, 0.25], ["C", "4f", "1/3", "2/3", 0.5695]]}}, "notes_on_the_results": {"notes": ["Relaxed Ti₃AlC₂: space group P6_3/mmc, 12 atoms in the primitive cell, 13.32 Å³ per atom, 4.04 g/cm³", "Neighbours: Ti1 has 6 C at 2.24 Å and 12 Ti (6 at 3.01 and 6 at 3.13 Å) [TiC₆ octahedron]. Ti2 has 3 C at 2.11 Å, 3 Al at 2.93 Å and 9 Ti (3 at 3.01 and 6 at 3.13 Å). Al has 6 Ti at 2.93 Å and 6 Al at 3.13 Å [anticuboctahedron]. C has 6 Ti (3 at 2.11 and 3 at 2.24 Å) [CTi₆ octahedron, angles 88 to 96°].", "Formation energy: −0.721 eV per atom, from hcp Ti (space group P6_3/mmc), fcc Al (space group Fm-3m) and graphite (space group P6_3/mmc).", "Magnetism: no moments. No lower state came from starting with parallel spins.", "Band gap (vdW-DF2): none, so it is a metal. The density of states at the Fermi level, averaged over about 0.1 eV, is 0.32 per eV per atom."]}, "run_times": {"this_calculation": ["VASP, vdW-DF2 single point, 4 runs (12 atoms): from 57 s (36 k-points, spin-polarised, light settings) to 2.6 min (200 k-points, spin-polarised, light settings) on 16 vCPUs, summing to 6.7 min.", "The learned potential PET-OMat, finite-difference Hessian to precondition DFT's relaxation (12 atoms): 13 s on 4 vCPUs (AMD EPYC).", "VASP, vdW-DF2 relaxation (12 atoms, 200 k-points, 4 steps): 4.3 min on 16 vCPUs (Intel Xeon).", "VASP, vdW-DF2 single point with band energies (12 atoms, 507 k-points, bands at 90 k-points): 3.7 min on 16 vCPUs (AMD EPYC).", "Together these used 3.9 vCPU-hours."]}}